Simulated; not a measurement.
{"formula": "Mn2NbO3(PO4)", "space_group": "Cm", "property": "effective masses", "method": {"name": "r²SCAN+U without spin–orbit coupling or phonons, as the bare bands' conductivity masses, averaged over each edge's carriers at 300 K", "program": "The DFT code and BoltzTraP2 26.3.1"}, "notes": ["A carrier's mass is the harmonic mean over directions.", "The distance to the next band is the least at one k-point, among the states within 0.1 eV of the edge.", "The moments are held in their order, which a real crystal may have lost at 300 K. Another order, even of nearly the same energy, can halve or double a heavy mass.", "These masses can depend strongly on the U, and with the same U two codes differed by a quarter in one of our tests. Real carriers in such a crystal may hop as small polarons, which are left out.", "The remaining notes are on the crystal's structure and ground state.", "In our tests on oxides of divalent Mn or Ni, the gap in r²SCAN with a U was mostly too narrow, by up to 1.8 eV.", "r²SCAN+U can choose the wrong magnetic order, or give one to a crystal that really has none."], "caution": "Some of these results are doubtful; see the notes after them.", "structure": {"cell": {"a": 6.532, "b": 8.741, "c": 5.048, "beta": 102.16}, "sites": [["Mn", "4b", 0, 0.1947, 0], ["Nb", "2a", 0.2504, 0, 0.5853], ["P", "2a", 0.7302, 0, 0.3962], ["O", "2a", 0.1207, 0, 0.2209], ["O", "2a", 0.5364, 0, 0.529], ["O", "2a", 0.9209, 0, 0.6405], ["O", "4b", 0.2277, 0.3548, 0.2252], ["O", "4b", 0.2596, 0.1767, 0.7864]], "relaxed_in": "r²SCAN+U (U = 1.7 eV on Mn)", "starting_structure": "a calculated one from the Open Quantum Materials Database"}, "values": {"electron_mass_mₑ": 7.7, "electron_masses_by_direction_mₑ": {"at 11° from a": 4.4, "at 11° from the normal to the ab plane": 10, "along b": 17}, "electron_density_of_states_mass_mₑ": 9.0, "effective_density_of_conduction_states_at_300_K_per_cm3": 6.8e+20, "distance_to_the_next_conduction_band_of_its_spin_eV": 0.0, "hole_mass_mₑ": 4.3, "hole_masses_by_direction_mₑ": {"along [10−1]": 2.1, "along b": 6.7, "at 14° from [101]": 13}, "hole_density_of_states_mass_mₑ": 5.0, "effective_density_of_valence_states_at_300_K_per_cm3": 2.8e+20, "distance_to_the_next_valence_band_of_its_spin_eV": 0.07}, "ground_state": {"method": "r²SCAN+U", "program": "dft", "energy_above_hull_meV_per_atom": 31, "magnetic_order": "antiferromagnetic"}, "notes_on_the_results": {"notes": ["The magnetic cell is twice as large as the crystal's primitive cell. That folds the bands, so the next band can be the same one, brought from another wavevector."], "on_the_method": {"known_error": "We have no test on magnets or on bands as narrow as its electrons' and holes', whose masses depend strongly on the functional and the U, and whose real carriers often hop as small polarons."}}, "run_times": {"this_property": ["r²SCAN+U single point with band energies, 7 runs (22 atoms, 144 k-points, spin-polarised): from 30 s (bands at 13 k-points) to 3.1 min (bands at 320 k-points) on 16 vCPUs, summing to 10 min.", "BoltzTraP2, band interpolation and Boltzmann transport (22 atoms, 12 bands, 530 irreducible k-points): 26 s on 4 vCPUs (Intel Xeon).", "Together these used 2.8 vCPU-hours."]}}